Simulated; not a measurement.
{"formula": "LuIr", "space_group": "Pm-3m", "property": "relaxed structure and ground state", "method": {"name": "BLYP", "program": "dft", "in_general": "The crystal is relaxed with density functional theory in a plane-wave PAW code, using BLYP, a GGA functional, with spin. DFT starts from a learned potential's guess (PET-MAD or PET-OMat) where that lies near the starting structure, and from the starting structure too where the guess goes far. A few collinear magnetic orders are tried wherever a moment survives, and the relaxation keeps the starting symmetry unless such an order lowers it. All this is at 0 K, for perfectly ordered crystals, without zero-point energy, spin–orbit coupling, a Hubbard U or long-range dispersion forces."}, "structure": {"cell": {"a": 3.411}, "sites": [["Lu", "1a", 0, 0, 0], ["Ir", "1b", 0.5, 0.5, 0.5]], "relaxed_in": "BLYP", "starting_structure": "a measured one from the Crystallography Open Database", "before_relaxation": {"space_group": "Pm-3m", "cell": {"a": 3.332}, "sites": [["Lu", "1a", 0, 0, 0], ["Ir", "1b", 0.5, 0.5, 0.5]]}}, "values": {"volume_Å3_per_atom": 19.84, "density_g_per_cm3": 15.36, "formation_energy_eV_per_atom": -1.054, "band_gap_eV": 0.0, "magnetic_order": "none"}, "measured": ["Measured at an unlisted temperature: a = 3.332 Å (Dwight et al., Acta Crystallographica 18, 835, 1965; COD 2310895). The relaxed volume is 7.3% larger."], "notes_on_the_results": {"notes": ["Relaxed LuIr: space group Pm-3m, 2 atoms in the primitive cell, 19.84 Å³ per atom, 15.36 g/cm³", "Neighbours: Lu has 8 Ir at 2.95 Å and 6 Lu at 3.41 Å. Ir has 8 Lu at 2.95 Å and 6 Ir at 3.41 Å.", "Formation energy: −1.054 eV per atom, from hcp Lu (space group P6_3/mmc) and fcc Ir (space group Fm-3m).", "Magnetism: no moments. No lower state came from starting with parallel spins. The first, coarse run had moments, which died in the relaxation.", "Band gap (BLYP): none, so it is a metal. The density of states at the Fermi level, averaged over about 0.1 eV, is 0.42 per eV per atom."]}, "run_times": {"this_calculation": ["BLYP single point, 4 runs (2 atoms): from 1 s (1,372 k-points, light settings) to 8 s (1,372 k-points, spin-polarised, light settings) on 4 vCPUs (AMD EPYC), summing to 13 s.", "BLYP relaxation, 3 runs (2 atoms): from 17 s (5,324 k-points, 4 steps) to 41 s (2,916 k-points, spin-polarised, 6 steps) on 4 vCPUs, summing to 93 s.", "BLYP single point with band energies (2 atoms, 1,024 k-points, bands at 190 k-points): 3 s on 4 vCPUs (AMD EPYC).", "Together these used 7.3 vCPU-minutes."]}}